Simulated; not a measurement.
{"formula": "LuTa7O19", "space_group": "P-6c2", "property": "refractive index and optical absorption", "method": {"name": "r²SCAN by independent particles, moved to HSE06's gap, without excitons, local fields, phonons or spin–orbit coupling", "program": "dft", "known_error": "In our tests on 54 crystals with direct gaps over 1.2 eV, it missed the refractive index measured below the gap by 3% on average, while Abbe numbers were about a quarter too high, and absorption near the edge was often only half the measured."}, "notes": ["r²SCAN puts lutetium's filled 4f level too high, so it may form the valence top here or mix into it, where a real crystal's doesn't.", "The onsets share the error of HSE06's gap. In our tests on 35 oxides of early transition metals to which it gave over 4 eV, HSE06's gap was always wider than the measured one, mostly an edge of absorption, by 1.0 eV on average.", "The remaining notes are on the crystal's structure and ground state.", "In a wide-gap oxide of Ti, V, Nb, Ta, Mo or W, the gap in r²SCAN is typically 0 to 15% below the measured edge of absorption, by our tests.", "With spin–orbit coupling a gap in r²SCAN is usually too narrow, so it needn't be nearer the real one than the gap without."], "caution": "Some of these results are doubtful; see the notes after them.", "values": {"refractive_index_at_long_wavelengths": 2.15, "electronic_permittivity": 4.63, "refractive_index_at_589_nm": 2.21, "refractive_index_at_589_nm_by_polarisation": {"across c": 2.18, "along c": 2.25}, "birefringence_at_long_wavelengths": 0.057, "birefringence_at_589_nm": 0.068, "abbe_number": 30, "onset_of_direct_absorption_at_1_per_μm_eV": 4.95, "onset_above_band_gap_eV": 0.1, "onset_of_direct_absorption_at_10_per_μm_eV": 5.28, "direct_absorption_at_589_nm_per_μm": 0, "efficiency_of_an_ideal_solar_cell_0.5_μm_thick_by_direct_absorption_percent": 0.0}, "structure": {"cell": {"a": 6.202, "c": 19.881}, "sites": [["Lu", "2a", 0, 0, 0], ["Ta", "2c", "1/3", "2/3", 0], ["Ta", "12l", 0.0268, 0.333, 0.1556], ["O", "4g", 0, 0, 0.1314], ["O", "4h", "1/3", "2/3", 0.1654], ["O", "6k", 0.0457, 0.2909, 0.25], ["O", "12l", 0.0963, 0.3742, 0.0554], ["O", "12l", 0.4206, 0.0869, 0.6531]], "relaxed_in": "r²SCAN", "starting_structure": "a calculated one from the Materials Project"}, "ground_state": {"method": "r²SCAN", "program": "dft", "energy_above_hull_meV_per_atom": 5, "magnetic_order": "none"}, "notes_on_the_results": {"notes": ["Every transition is moved up by 1.04 eV, which makes the least direct gap 4.87 eV, as in HSE06. The band gap in HSE06 is 4.85 eV, and without phonons nothing is absorbed between the two.", "The transition across r²SCAN's least direct gap, at K, is forbidden or nearly so: its Kane energy 2|p|²/m is under 0.01 eV. The first transition at that point whose mean Kane energy is 1 eV or more lies 0.87 eV higher.", "Some polarisation reaches 1 per μm at 4.92 eV, and at 5.09 eV all of them do, a spread of 0.17 eV. By axis, it is first reached at 5.09 eV across c and 4.92 eV along c.", "Up to 12 eV, the mean ε₂, smoothed by 0.1 eV, has a peak of 7.5 at 6.5 eV.", "Spin–orbit coupling, which is left out, narrows the least direct gap by 0.10 eV, and may move the onsets by as much.", "The remaining notes are on the crystal's structure and ground state.", "The ground state's band edges weren't searched for again with spin–orbit coupling, so its gap with that may be too wide."]}, "run_times": {"this_property": ["HSE06 single point with band energies (54 atoms, 9 k-points, bands at 5 k-points): 3.2 min on 32 vCPUs (Intel Xeon).", "r²SCAN single point with independent-particle optics, 2 runs (54 atoms, 50 k-points): 58 s (1 k-point for the optics, 168 empty bands) and 19 min (228 empty bands, k·p interpolation between the k-points) on 16 vCPUs (AMD EPYC).", "Together these used 7.2 vCPU-hours."]}}